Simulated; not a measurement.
{"formula": "CsRbCdH4", "space_group": "Cmcm", "property": "spin–orbit splittings at the band edges", "method": {"name": "r²SCAN with spin–orbit coupling", "program": "dft", "known_error": "In our tests on 11 semiconductors with no atom heavier than tellurium, r²SCAN's split-off energies were typically 5% under the measured ones (in Carrier and Wei, arXiv:cond-mat/0403409), while its gaps are usually too narrow, and its spin splittings have had only one test against measurement (Sakano et al., arXiv:1205.3005)."}, "notes": ["The bands, and so the gap, were made self-consistent with spin–orbit coupling, with no atom moved.", "The crystal has an inversion, which with time reversal keeps every level twofold, so no band's spins are split.", "Coordinates of k are in the reciprocal axes of the conventional cell.", "The remaining notes are on the crystal's structure and ground state.", "The gap in r²SCAN is typically 20 to 30% too narrow, by our tests."], "values": {"r²SCAN_gap_without_the_coupling_eV": 3.65, "r²SCAN_gap_with_the_coupling_eV": 3.64, "valence_top_at": "Γ", "conduction_bottom_at": "zone-boundary point k = (0, 1, 0)", "valence_split_off_energy_eV": 0.13, "valence_spin_splitting_meV": 0, "valence_spin_splitting_coefficient_α_eV_Å": 0, "conduction_spin_splitting_meV": 0, "conduction_spin_splitting_coefficient_α_eV_Å": 0}, "structure": {"cell": {"a": 6.37, "b": 11.051, "c": 9.43}, "sites": [["Cs", "4a", 0, 0, 0], ["Rb", "4c", 0, 0.3033, 0.25], ["Cd", "4c", 0, 0.6398, 0.25], ["H", "8f", 0, 0.2692, 0.5886], ["H", "8g", 0.2299, 0.5411, 0.25]], "relaxed_in": "r²SCAN", "starting_structure": "a calculated one from the Alexandria database"}, "ground_state": {"method": "r²SCAN", "program": "dft", "energy_above_hull_meV_per_atom": 41, "magnetic_order": "none"}, "notes_on_the_results": {"notes": ["Without the coupling, the valence edge at Γ has three levels within 245 meV. With it, the second pair of levels there lies 155 meV lower than the first, and the third 289 meV lower. That fits one threefold level which the crystal field has split, with a split-off energy of 133 meV, though the levels' orbitals weren't examined.", "Without the coupling, the conduction edge isn't a threefold level that lies clear of the other bands, so it gets no split-off energy."]}, "run_times": {"this_property": ["r²SCAN+SOC single point with band energies (14 atoms, 32 k-points, with a search for the band edges over many further k-points): 12 s on 16 vCPUs (Intel Xeon)."]}}